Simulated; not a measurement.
{"formula": "LuCuO2", "space_group": "P6_3/mmc", "property": "elastic stiffness", "method": {"name": "r²SCAN, from the stresses under strains of about 1% with the atoms relaxed, at 0 K", "program": "our DFT code", "known_error": "In our tests of r²SCAN on semiconductors and insulators without moments, the bulk modulus was typically 6% from the measured one (167 crystals), and the shear modulus 4%, mostly too high (57)."}, "notes": ["The constants are the independent ones, in Voigt's notation, with x along a and y in the plane of a and b.", "The first three moduli are a polycrystal's, as Hill's means of Reuss's and Voigt's bounds, and they give the sound speeds and the Debye temperature. The hydrostatic bulk modulus is a single crystal's, in the limit of zero pressure. The minimum conductivity is Cahill's estimate of what vibrations alone would carry in the same solid fully disordered, at high temperature, and isn't the crystal's.", "An elastically stable crystal can still have unstable vibrations.", "The remaining notes are on the crystal's structure and ground state.", "r²SCAN binds monovalent Cu in oxides too weakly against divalent Cu and the metal, by about 0.1 eV for each Cu atom in our test against measurement. So it makes Cu₂O unstable against CuO and Cu, though the real one is stable.", "r²SCAN puts Cu's and Ag's filled d levels too high, so such a compound's gap is typically 0.8 to 1.5 eV too narrow, and can close."], "caution": "Some of these results are doubtful; see the notes after them.", "values": {"bulk_modulus_GPa": 136, "shear_modulus_GPa": 39.5, "young_modulus_GPa": 108, "poisson_ratio": 0.37, "elastically_stable": true, "elastic_constants_GPa": {"C11": 203, "C12": 69.1, "C13": 102, "C33": 323, "C44": 15.4}, "density_g_per_cm3": 7.76, "hydrostatic_bulk_modulus_GPa": 131, "bulk_modulus_bounds_GPa": [131, 141], "shear_modulus_bounds_GPa": [29.0, 49.9], "universal_anisotropy_index": 3.7, "bulk_over_shear_modulus": 3.45, "young_moduli_along_x_y_z_GPa": [163, 163, 247], "linear_compressibilities_along_x_y_z_per_TPa": [3.3, 3.3, 1.02], "longitudinal_sound_speed_km_per_s": 4.93, "transverse_sound_speed_km_per_s": 2.26, "mean_sound_speed_km_per_s": 2.54, "debye_temperature_K": 311, "minimum_lattice_thermal_conductivity_W_per_m_K": 0.89}, "structure": {"cell": {"a": 3.427, "c": 11.379}, "sites": [["Lu", "2a", 0, 0, 0], ["Cu", "2c", "1/3", "2/3", 0.25], ["O", "4f", "1/3", "2/3", 0.0905]], "relaxed_in": "r²SCAN", "starting_structure": "a calculated one from the Alexandria database"}, "ground_state": {"method": "r²SCAN", "program": "our DFT code", "energy_above_hull_meV_per_atom": 31, "magnetic_order": "none"}, "notes_on_the_results": {"notes": ["The crystal is so anisotropic that its polycrystal's shear modulus, and what follows from that, is only a rough guide.", "The remaining notes are on the crystal's structure and ground state.", "An estimate puts this formula's other structure higher. It rests on a stored DFT result in VASP's r²SCAN, shifted by a fit to the scale of our DFT code's r²SCAN. Only the shift depends on a structure that a learned potential relaxed."]}, "run_times": {"this_property": ["Our DFT code, r²SCAN relaxation in a fixed cell for the elastic constants, 3 runs (8 atoms, 243 k-points): from 8 s (1 step) to 14 s (3 steps) on 4 vCPUs (AMD EPYC), summing to 34 s.", "Our DFT code, r²SCAN relaxation in a fixed cell for the elastic constants, 2 runs (8 atoms, 243 k-points, 4 steps): 11 to 12 s each on 16 vCPUs (AMD EPYC).", "Together these used 8.4 vCPU-minutes."]}}